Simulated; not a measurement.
{"formula": "Y2PdSi2", "space_group": "C2/m", "property": "band gap", "method": {"name": "HSE06, without phonons or spin–orbit coupling", "program": "dft", "known_error": "In our tests HSE06 closed several narrow gaps, of up to 0.3 eV, and an optical one of 0.75 eV. A zero can also be false where the real crystal has a lower symmetry."}, "notes": ["The remaining notes are on the crystal's structure and ground state.", "r²SCAN can give a metal moments that are too large, or that the real one lacks, and can choose the wrong order."], "values": {"band_gap_eV": 0.0, "sizes_of_the_largest_moments_within_atomic_spheres_μB": {"Y": 0.17}}, "structure": {"cell": {"a": 10.5, "b": 4.253, "c": 10.155, "beta": 118.2}, "sites": [["Y", "4i", 0.0041, 0, 0.3239], ["Y", "4i", 0.188, 0, 0.1044], ["Pd", "4i", 0.2724, 0, 0.6403], ["Si", "4i", 0.3666, 0, 0.4374], ["Si", "4i", 0.4869, 0, 0.1154]], "relaxed_in": "r²SCAN", "starting_structure": "a calculated one from the Alexandria database"}, "ground_state": {"method": "r²SCAN", "program": "dft", "energy_above_hull_meV_per_atom": 5, "band_gap_eV": 0.0, "magnetic_order": "ferromagnetic"}, "notes_on_the_results": {"notes": ["Neither spin has a gap at the Fermi level in HSE06."]}, "run_times": {"this_property": ["HSE06 single point with band energies (10 atoms, 100 k-points, bands at 10 k-points, spin-polarised): 62 s on 16 vCPUs (AMD EPYC)."]}}